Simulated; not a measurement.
{"formula": "CuHfF6", "space_group": "I4/mmm", "property": "orbital make-up of the electronic states", "method": {"name": "r²SCAN+U (U = 3 eV on Cu), with Löwdin's projections of the states", "program": "our DFT code", "known_error": "In our tests on eleven compounds of Cr to Ni, VASP's U, which acts on other orbitals than our DFT code's, gave the d states 1 to 9 points more of the valence edge, in one made the lowest empty state another band's, and moved the d states' centre up by up to 0.4 eV and the anion's p down by up to 0.6 in the five where those were compared, while another choice of orbitals often changes a share by 10 to 60% of itself."}, "notes": ["Our DFT code projects the states on free atoms' orbitals, made orthogonal by Löwdin's method, and our own script averages over energy, so counts and shares are approximate.", "A shell's centre is the mean energy of the middle 80% of its filled states, over all its element's atoms, and its marks are the means around their 10% and 90% points. Its count includes its share of the bonds, so a formally empty shell has one too.", "What a shell has below the lowest energy that is counted, as in the 2s bands of N, O and F, is left out, so its count can be short.", "Energies are from the valence-band top, and states are counted down to −12 eV. A shell may have gaps between its marks, so its centre is a mean and needn't be a level. Weight in a distant band can pull a mark far out, and the centre too.", "The U lowers the filled states of the shell that it acts on and raises the empty ones, so these figures depend on its size.", "The shares of the highest filled and the lowest empty state are means over any states that are degenerate with them. Those within 0.3 eV can differ, since a flatter band nearby can outweigh that state.", "The rest of the states lies in shells that aren't named, such as most elements' outer s, or in no orbital, as between the atoms. Most metals' empty p shells aren't projected on, so their neighbours' counts and shares take in part of that weight.", "These states are calculated without spin–orbit coupling, which would split Hf 5d.", "The remaining notes are on the crystal's structure and ground state.", "In our tests on five chlorides and bromides, the gap in r²SCAN with a U was up to 1.5 eV too narrow. We have tested no fluoride, whose gap may be several eV too narrow.", "r²SCAN+U can choose the wrong magnetic order, or give one to a crystal that really has none.", "With a U, an order of the d orbitals can distort a crystal far more than it really does."], "caution": "The crystal's structure or ground state is in some doubt; see the notes after the results.", "values": {"filled_shells": {"Cu 3d": {"electrons_per_atom": 9.0, "centre_eV": -2.77, "lower_mark_eV": -5.0, "upper_mark_eV": -0.6}, "Hf 5d": {"electrons_per_atom": 1.4, "centre_eV": -3.74, "lower_mark_eV": -5.3, "upper_mark_eV": -2.4}, "F 2p": {"electrons_per_atom": 5.6, "centre_eV": -2.89, "lower_mark_eV": -4.9, "upper_mark_eV": -1.6}}, "shares_within_0.3_eV_of_the_valence_band_top_percent": {"Cu 3d": 63, "F 2p": 33, "Hf 5d": 1, "the rest": 3}, "shares_within_0.3_eV_of_the_conduction_band_bottom_percent": {"Cu 3d": 84, "F 2p": 11, "Hf 5d": 1, "the rest": 4}, "shares_of_the_highest_filled_state_percent": {"Cu 3d": 59, "F 2p": 37, "the rest": 3}, "shares_of_the_lowest_empty_state_percent": {"Cu 3d": 84, "F 2p": 10, "Hf 5d": 2, "the rest": 4}}, "structure": {"cell": {"a": 5.734, "c": 7.827}, "sites": [["Cu", "2a", 0, 0, 0], ["Hf", "2b", 0, 0, 0.5], ["F", "4e", 0, 0, 0.2423], ["F", "8h", 0.2546, 0.2546, 0]], "relaxed_in": "r²SCAN+U (U = 3 eV on Cu)", "starting_structure": "a calculated one from the Open Quantum Materials Database"}, "ground_state": {"method": "r²SCAN+U", "program": "our DFT code", "energy_above_hull_meV_per_atom": 39, "magnetic_order": "antiferromagnetic"}, "notes_on_the_results": {"notes": ["The remaining notes are on the crystal's structure and ground state.", "The crystal's relaxation began in space group Fm-3m with 8 atoms in the primitive cell, and didn't keep that symmetry.", "Another structure of this formula, one built by analogy with a form of CuZrF₆, in space group P-1, lies 7 meV per atom below the crystal.", "The electrons with a U may settle in several states, and this is the lowest that a search found in this cell."]}, "run_times": {"this_property": ["Our DFT code, r²SCAN+U single point with density of states (16 atoms, 75 k-points, 864-point k-mesh for the density of states, spin-polarised): 73 s on 16 vCPUs (AMD EPYC)."]}}